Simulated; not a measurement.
{"step": "HCHO* → CH2* + O*", "face": "CoSi₂(110)", "about": "Part of a network of reactions for the thermal atomic layer deposition of CoSi2 on itself. The slab was cut from the crystal at rev-vdW-DF2's lattice (a = 5.349 Å), and is 7.6 Å thick, with its lowest 60% of atoms held and Co and Si outermost. In rev-vdW-DF2 its surface energy is 16% above that of the lowest face that was tried, (111), at chemical potentials midway between those of the film's equilibria with its two neighbouring solids. In rev-vdW-DF2's tests of this slab with Cl, CO and an adatom, a finer k-mesh than the energies' moved an energy of adsorption by up to 0.03 eV (1.8%), a wider cell (where the site was the same) by 0.02 eV (1.3%), and more held layers by 0.03 eV (1.8%), where the percentages are of those energies' mean size.", "method": "Plane-wave PAW DFT in our DFT code. rev-vdW-DF2 made the structures and vibrations, from starts that learned potentials proposed, and r²SCAN+rVV10, optB88-vdW and RPBE are single points on those structures. optB88-vdW is close kin to rev-vdW-DF2, so their agreement shows little, and RPBE has no dispersion, so it binds large fragments too weakly. A star marks what is adsorbed. Each fragment is alone in its cell on a clean face, where a film that grows is crowded and rough. Energies are electronic, with no zero-point energy unless they say so. The slab is Co30Si60, with its lowest 54 atoms held, in a cell of 1.21 nm² by 22.5 Å, with a dipole correction. Its k-mesh is 2×2 shifted for structures and 3×3 shifted for energies, which are extrapolated from a Gaussian smearing of 0.2 eV. Each energy had a search for lower electronic states. rev-vdW-DF2's also tested for a magnet, and the other methods have spin only where it found one. Wavenumbers are with the slab held still, so by the reduced mass the stretch of a bond to one of its atoms is too low, by up to about half where that atom is much the lighter. Reactants and products are each at their lowest found, and apart, from runs that aren't among those timed here. Free molecules and solids were relaxed in rev-vdW-DF2 too, in cells and meshes of their own, and each method has one cutoff for them and the slab. Atoms count as bonded within 1.22 times the sum of their covalent radii plus 0.1 Å, and hollows of different stacking aren't told apart.", "search": "The learned potential PET-MAD began 18 scans and 40 guesses with the bonds half made, and refined the lowest, which it also tried at 24 other places. Another learned potential climbed from 32 copies of the lowest tops. DFT tried 1 of the lowest paths, and a lower one may exist. Moves between sites and conformers are taken to be faster than the step. One calculator jumped between all these structures, which is the likely cause of any warning on its trajectory's energy.", "known_errors": ["Against 15 barriers of small molecules on Ru, Rh, Ir and NiAl, derived from measurements (three are those of functionals that match molecular beams, one of them RPBE), the mean absolute error was 0.41 eV (46% of the mean size) in rev-vdW-DF2, 0.50 (55%) in r²SCAN+rVV10, 0.35 (39%) in optB88-vdW and 0.16 (18%) in RPBE. On average rev-vdW-DF2 put the 7 from the gas 0.56 eV (77%) too low, the 5 splittings on the surface 0.29 eV (31%) too low and the 3 recombinations 0.28 eV (22%) too high. In rev-vdW-DF2, 29 differences between them of over 0.2 eV (0.87 on average) were 58% off, and 86% had the right sign. So rev-vdW-DF2 missed our pass mark (0.2 eV and 25%, with differences under 50% off and 85% right in sign). RPBE met it. Trends between faces are barely tested. No measured case had a halogen, a precursor or a large ligand, or was on Mo or a silicide.", "A random 162 steps were searched again on PET-MAD alone, about three times as hard and from another seed. In rev-vdW-DF2 its top was over 0.1 eV lower (about 14% of a typical barrier) in 24, and that much higher in 11. Only 10 of the lower ones were converged saddles that lead to the products, and those were at most 0.5 eV lower.", "As a test of the program alone, VASP made r²SCAN+rVV10 single points on the same structures for 1099 steps of smaller fragments without spin. Its barriers differed from our DFT code's by a mean 0.004 eV (0.6% of their mean size), and by at most 0.03."], "outcome": "The top is a saddle that was converged on DFT's forces, with a negative curvature along its mode. DFT relaxations from its two sides gave the structures before and after it. Those could stop at 0.05 eV/Å, so either may be a shelf and no true minimum.", "top_above_the_reactants_eV": {"rev-vdW-DF2": 0.62, "r²SCAN+rVV10": 0.58, "optB88-vdW": 0.7, "RPBE": 0.73, "range": "0.15 eV, 23% of their mean size (0.12 eV without RPBE)"}, "top_above_the_free_molecule_eV": {"rev-vdW-DF2": -1.33, "r²SCAN+rVV10": -1.6, "optB88-vdW": -1.32, "RPBE": -0.59, "range": "1.01 eV, 83% of their mean size (0.28 eV without RPBE)", "signs": "agree"}, "reaction_energy_eV": {"rev-vdW-DF2": -1.32, "r²SCAN+rVV10": -1.46, "optB88-vdW": -1.32, "RPBE": -1.25, "range": "0.21 eV, 16% of their mean size (0.14 eV without RPBE)", "signs": "agree"}, "rates": {"about": "By transition-state theory, at kT/h over the highest in free energy of the top and the two sides, with no tunnelling, diffusion or count of equivalent paths. Where two fragments meet, a constant is per site, and is to be multiplied by both coverages. The adsorbate's atoms vibrate harmonically on a rigid slab, with imaginary modes and those under 50 cm⁻¹ raised to that, which understates the entropy of what is loosely bound.", "°C": [200, 300, 400], "forward": {"rev-vdW-DF2_zero_point_change_to_the_top_eV": -0.07, "rev-vdW-DF2_prefactor_over_the_top_at_300_°C_per_s": "5.2e+12", "log10_rate_constant_per_s": {"rev-vdW-DF2": [6.8, 7.9, 8.6], "r²SCAN+rVV10": [7.3, 8.3, 9.0], "optB88-vdW": [5.9, 7.2, 8.0], "RPBE": [5.6, 6.9, 7.8], "range": [1.7, 1.4, 1.2], "range_without_RPBE": [1.4, 1.1, 1.0]}}, "backward": {"rev-vdW-DF2_zero_point_change_to_the_top_eV": -0.02, "rev-vdW-DF2_prefactor_over_the_top_at_300_°C_per_s": "1.0e+13", "log10_rate_constant_per_s": {"rev-vdW-DF2": [-7.5, -3.9, -1.3], "r²SCAN+rVV10": [-8.5, -4.8, -2.1], "optB88-vdW": [-8.4, -4.6, -2.0], "RPBE": [-7.9, -4.3, -1.7], "range": [1.0, 0.9, 0.8], "range_without_RPBE": [1.0, 0.9, 0.8]}}, "from_the_gas": {"about": "Of an ideal gas that is trapped at every collision, and then either leaves or takes this step, on 15 sites a nm².", "collisions_per_site_and_s_at_10_Pa": [15000.0, 13000.0, 12000.0], "log10_chance_per_collision": {"rev-vdW-DF2": [0.0, 0.0, 0.0], "r²SCAN+rVV10": [0.0, 0.0, 0.0], "optB88-vdW": [0.0, 0.0, 0.0], "RPBE": [0.0, -0.1, -0.3], "range": [0.0, 0.1, 0.3], "range_without_RPBE": [0.0, 0.0, 0.0]}}}, "in_rev-vdW-DF2": {"apart": {"HCHO*": "C to 1 Si; O to 1 Si", "CH2*": "C to 2 Si", "O*": "O to 2 Si"}, "along_the_path": {"before": {"eV_against_the_top_on_the_structures_mesh": -0.13, "parting_C1–O4_Å": 1.52, "bonded": "C to 1 Co and 1 Si; O to 2 Si"}, "top": {"eV_against_the_top_on_the_structures_mesh": 0.0, "parting_C1–O4_Å": 1.84, "bonded": "C to 1 Co and 1 Si; O to 2 Si"}, "after": {"eV_against_the_top_on_the_structures_mesh": -1.72, "parting_C1–O4_Å": 3.12, "bonded": "C to 1 Co and 1 Si; O to 2 Si"}}, "at_the_top": {"bonds_to_the_slab_Å": {"C1–Co(s)": [1.94], "C1–Si(s)": [2.27], "O4–Si(s)": [1.76, 1.82]}, "own_bonds_Å": {"C1–H2": 1.1, "C1–H3": 1.1}, "bader_charge_e": -1.46, "bader_charges_e": {"C1": -0.2, "H2": 0.08, "H3": 0.05, "O4": -1.39}, "work_function_eV": {"clean": 5.09, "with_it": 4.88}, "d_band_centre_of_the_bonded_atoms_when_clean_eV": -1.17, "largest_move_of_a_slab_atom_Å": 0.22, "wavenumbers_cm-1": "386i 148 211 372 482 513 655 921 1096 1338 2951 3037", "structure_Å": "C1 0.00 0.00 1.45; H2 0.27 0.42 2.43; H3 -0.65 -0.87 1.56; O4 -1.43 1.12 1.14; Co(s) 1.42 0.15 0.13; Si(s) -0.29 1.65 -0.09; Si(s) -2.78 0.64 0.03"}}, "notes": ["No barrier was sought between the gas and its adsorbed state."], "run_times": ["a search for a fragment's poses with the learned potential PET-MAD (94 atoms): 211 s on 16 vCPUs (AMD EPYC).", "a search for a step's saddles with the learned potential PET-MAD (94 atoms): 1,084 s on 16 vCPUs (AMD EPYC).", "rev-vdW-DF2 search for a saddle and its ends in our DFT code, with the learned potential PET-MAD choosing the steps (94 atoms): 684 s on 16 vCPUs (Intel Xeon).", "rev-vdW-DF2 relaxation of a slab in our DFT code (90 atoms): 25 s on 16 vCPUs (AMD EPYC).", "rev-vdW-DF2 single point on a slab in our DFT code, with a search for lower electronic states, 3 runs (90 to 94 atoms): 28 to 266 s each on 16 vCPUs (AMD EPYC).", "r²SCAN+rVV10 single point on a slab in our DFT code, with a search for lower electronic states, 2 runs (90 to 94 atoms): 229 to 234 s each on 16 vCPUs (Intel Xeon).", "optB88-vdW single point on a slab in our DFT code, with a search for lower electronic states, 2 runs (90 to 94 atoms): 46 to 49 s each on 16 vCPUs (AMD EPYC, Intel Xeon).", "RPBE single point on a slab in our DFT code, with a search for lower electronic states, 2 runs (90 to 94 atoms): 50 to 61 s each on 16 vCPUs (AMD EPYC, Intel Xeon).", "searches for saddles and their ends with a learned potential, and not DFT (94 atoms): 14 s on one shared H100.", "rev-vdW-DF2 force constants of an adsorbate by finite differences in our DFT code (94 atoms): 297 s on 16 vCPUs (AMD EPYC)."]}